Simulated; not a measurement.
{"formula": "Na2ZrSi4O11", "space_group": "C2/c", "property": "lattice thermal conductivity", "of": {"temperature_K": 300}, "method": {"name": "harmonic phonons by finite displacements in r²SCAN", "program": "Our DFT code for the forces and phonopy 4.13 for the interpolation, with our own scripts for the force constants and sums", "known_error": "In our tests of r²SCAN, 11 of 136 crystals with a measured structure had an imaginary mode, and in 7 crystals whose lowest mode was at 20i to 73i cm⁻¹, VASP's lay within 9 cm⁻¹ of it."}, "notes": ["Wavevectors q are in the reciprocal axes of the conventional cell.", "The remaining notes are on the crystal's structure and ground state.", "The gap in r²SCAN is typically 20 to 30% too narrow, by our tests."], "caution": "Some of these results are doubtful; see the notes after them.", "values": {"conductivity_W_per_m_K": null}, "structure": {"cell": {"a": 11.061, "b": 10.128, "c": 8.582, "beta": 100.43}, "sites": [["Na", "4e", 0, 0.5752, 0.25], ["Na", "4e", 0, 0.8928, 0.25], ["Zr", "4c", 0.25, 0.25, 0], ["Si", "8f", 0.0503, 0.2837, 0.4279], ["Si", "8f", 0.2356, 0.0711, 0.3607], ["O", "4e", 0, 0.3402, 0.25], ["O", "8f", 0.0553, 0.2691, 0.9678], ["O", "8f", 0.1162, 0.1419, 0.4162], ["O", "8f", 0.1428, 0.4, 0.5043], ["O", "8f", 0.2102, 0.0845, 0.8528], ["O", "8f", 0.2393, 0.3665, 0.8019]], "relaxed_in": "r²SCAN", "starting_structure": "a measured one from the Crystallography Open Database"}, "ground_state": {"method": "r²SCAN", "program": "our DFT code", "energy_above_hull_meV_per_atom": 0, "magnetic_order": "none"}, "notes_on_the_results": {"notes": ["No conductivity was calculated, since the Boltzmann equation needs every phonon to be real.", "There are imaginary modes at 2 of the 6 wavevectors that were calculated. The lowest calculated mode is 37i cm⁻¹ at q = (1/2, 1/2, 1/2). It has 84% of its kinetic energy on O. O moves furthest. So the crystal would distort at 0 K, unless zero-point motion prevents it. Heat can make such a structure stable, which harmonic phonons can't show."]}, "run_times": {"this_property": ["Our DFT code, r²SCAN single point, 257 runs: from 9 s (36 atoms, 32 k-points) to 41 s (72 atoms, 16 k-points) on 16 vCPUs, summing to 95 min.", "Our DFT code, r²SCAN DFPT permittivity and Born charges with their ground state (36 atoms, 18 k-points, further k-points of its own for the field's response): 23 s on 16 vCPUs (AMD EPYC).", "phonopy, phonon spectrum and thermal properties from given force constants (36 atoms): 13 s on 4 vCPUs (AMD EPYC).", "phonopy, phonon density of states from given force constants (36 atoms): 5 s on 4 vCPUs (AMD EPYC).", "Together these used 26 vCPU-hours."]}}